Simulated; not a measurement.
{"formula": "MnCr3(PO4)4", "space_group": "Pm", "property": "magnetic ground state among collinear orders", "method": {"name": "r²SCAN+U (U = 1.7 eV on Mn and 1 eV on Cr)", "program": "dft", "known_error": "On oxides and halides with a U in our tests, it told rightly whether a magnet has a net moment or is an antiferromagnet in 158 of 184, missed measured ordered moments by 0.3 μB on average, and gave an order to 10 of 11 that really have none. Its competing phases and elements may have used any of our builds. Put on one zero, their energies agreed within 0.13 meV per atom in nine of ten, but about one magnetic run in fifty ended in another state."}, "notes": ["The moments are spins alone, and a site's is that within a sphere whose radius is about 0.4 of its atom's shortest bond.", "A label such as Cr1 counts that element's sites, in the structure's order.", "In our tests on oxides, the gap in r²SCAN with a U missed measured ones by 0.5 eV on average, and was about as often too wide as too narrow."], "caution": "Some of these results are doubtful; see the notes after them.", "values": {"magnetic_order": "ferrimagnetic", "kind_of_order_is_decided_in_this_method": false, "net_moment_μB_per_formula_unit": 1.0, "magnetisation_T": 0.045, "site_moments_μB": {"Mn": 3.29, "Cr1": 2.38, "Cr2": -2.4, "Cr3": -2.38}, "list_of_orders": [{"order": "the ground state's order (spins opposed in all of the Cr2–Mn pairs at 3.67 Å, all of the Cr1–Cr3 pairs at 3.72 Å, none of the Cr1–Mn pairs at 5.13 Å and none of the Cr2–Cr3 pairs at 5.13 Å)", "energy_meV_per_magnetic_atom": -3.5}, {"order": "spins opposed in all of the Cr2–Mn pairs at 3.67 Å, none of the Cr1–Cr3 pairs at 3.72 Å, none of the Cr1–Mn pairs at 5.13 Å and all of the Cr2–Cr3 pairs at 5.13 Å", "energy_meV_per_magnetic_atom": -3.2}, {"order": "spins opposed in all of the Cr2–Mn pairs at 3.67 Å, none of the Cr1–Cr3 pairs at 3.72 Å, all of the Cr1–Mn pairs at 5.13 Å and all of the Cr2–Cr3 pairs at 5.13 Å", "energy_meV_per_magnetic_atom": -2.8}, {"order": "Cr opposed to Mn (spins opposed in all of the Cr2–Mn pairs at 3.67 Å, none of the Cr1–Cr3 pairs at 3.72 Å, all of the Cr1–Mn pairs at 5.13 Å and none of the Cr2–Cr3 pairs at 5.13 Å)", "energy_meV_per_magnetic_atom": -1.8}, {"order": "parallel spins", "energy_meV_per_magnetic_atom": 0}]}, "structure": {"cell": {"a": 4.717, "b": 5.695, "c": 9.705, "beta": 90.87}, "sites": [["Mn", "1a", 0.0296, 0, 0.001], ["Cr", "1a", 0.4015, 0, 0.507], ["Cr", "1b", 0.5106, 0.5, 0.0499], ["Cr", "1b", 0.9031, 0.5, 0.5462], ["P", "1a", 0.5692, 0, 0.1873], ["P", "1a", 0.8477, 0, 0.688], ["P", "1b", 0.0714, 0.5, 0.8657], ["P", "1b", 0.3364, 0.5, 0.3647], ["O", "1a", 0.1628, 0, 0.6656], ["O", "1a", 0.2474, 0, 0.1614], ["O", "1a", 0.6226, 0, 0.3414], ["O", "1a", 0.7897, 0, 0.8416], ["O", "1b", 0.1325, 0.5, 0.7135], ["O", "1b", 0.2687, 0.5, 0.2126], ["O", "1b", 0.6528, 0.5, 0.3894], ["O", "1b", 0.7576, 0.5, 0.8917], ["O", "2c", 0.2305, 0.2935, 0.9417], ["O", "2c", 0.1855, 0.2912, 0.4426], ["O", "2c", 0.7136, 0.212, 0.1153], ["O", "2c", 0.6912, 0.2087, 0.612]], "relaxed_in": "r²SCAN+U (U = 1.7 eV on Mn and 1 eV on Cr)", "starting_structure": "a calculated one from the Materials Project"}, "ground_state": {"method": "r²SCAN+U", "program": "dft", "energy_above_hull_meV_per_atom": 28}, "notes_on_the_results": {"notes": ["By their coarse meshes of k-points, the list's energies can be several meV off.", "The magnetic order is undecided, since the lowest states are too close to rank with confidence. One of them has a net moment of 7.0 μB per formula unit, and the values are for another. Spins are opposed in all of the Cr2–Mn pairs at 3.67 Å and in all of the Cr1–Cr3 pairs at 3.72 Å.", "This is the lowest state found from 32 collinear starts. The list's distances and energies, per Mn or Cr atom, are from rougher runs with fewer k-points, on the structure relaxed from parallel spins. With the full k-points, and relaxed only where that promised a gain, this state lies 3.5 meV per Mn or Cr atom below parallel spins. Relaxing this order promised next to no gain, so its structure is the one to which the parallel start relaxed. The list leaves out further states, from −2.7 up.", "The electrons with a U may settle in several states, and this is the lowest that a search found in this cell."]}}